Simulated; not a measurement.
{"material": "P6/mmm YGa₂(11-20) on R-3m Pt₃Te₄(0001)", "family": "joints between two conductors", "design": {"substrate": "Pt3Te4", "film": "YGa2", "fit": 1}, "method": "One abrupt interface between two stoichiometric slabs in vacuum, at 0 K, with the film strained to the substrate. Indices are on the axes of each space group's standard setting. Each crystal was relaxed beforehand in r²SCAN+rVV10 in VASP. The learned potential PET-MAD ranked its faces and endings, and with D3 chose the arrangement, and but for magnetic metals and some other magnets set the film's thinning and inner displacements and each slab's far face, which DFT holds as they are. r²SCAN+rVV10 in our DFT code (PAW, 480 eV, dipole correction) relaxed up to 6 Å on each side of the interface, and the same atoms of each slab alone, for up to three pairs of endings. The values are those of the pair with the highest work of separation less the cost of its two cuts, which is the potential's less what the bare slabs gain in DFT.", "check_against_measurements": {"summary": "The works were compared with published values for 30 pairs. The 6 pairs of solid elements, whose values rest on estimated surface energies, were 0.27 J/m² off (root mean square), but the 24 of a metal on a carbide, nitride or boride, mostly measured as liquid drops and then raised by 28% (the median by which the solid metals' calculated surface energies exceed their liquids' measured surface tensions), were 1.3 J/m² too high on average, and their differences hardly beat predicting none (1.15 against 1.26 J/m²). The work functions of 41 faces, nearly all of elements, were 0.31 eV off, and 0.11 eV too low on average. Works between other compounds, and the distance, are unchecked. About a fifth of the library was added after this comparison: most of its magnets, ordered alloys and semimetals, every crystal of over 24 atoms, and those with Pr, Nd or a noble gas.", "properties": {"work of separation": {"bar": "missed, with an error in a change of 1.18 J/m², against a bar of 0.45 and 1.44 for predicting no change", "least_change_taken_as_resolved": "1.45 J/m²"}, "contact potential": {"bar": "missed, with an error in a change of 0.41 eV, against a bar of 0.30 and 0.82 for predicting no change", "least_change_taken_as_resolved": "0.45 eV"}}}, "warnings": ["Nothing tests how far the two crystals would react in time, or whether this interface could be grown. Other faces, endings or oxygen contents can give very different values."], "substrate": {"formula": "Pt3Te4", "space_group": "R-3m", "lattice_lengths_A": [3.997, 3.997, 36.232], "face": "(0001)", "cells_in_the_ending": 1, "outer_planes_before_relaxing": "Te, Pt at 1.2 Å, Pt at 2.7 Å", "on_the_relaxed_bare_face": "each element's outermost atom lies at a depth of 0.0 Å for Te and 1.2 Å for Pt", "bare_work_function_eV": 4.77}, "film": {"formula": "YGa2", "space_group": "P6/mmm", "lattice_lengths_A": [4.164, 4.164, 4.111], "face": "(11-20)", "cells_in_the_ending": 1, "outer_planes_before_relaxing": "YGa₂, YGa₂ at 2.1 Å", "on_the_relaxed_bare_face": "each element's outermost atom lies at a depth of 0.0 Å for Ga and 0.3 Å for Y", "note": "The lattice lengths are the unstrained crystal's, and the bare levels the strained film's.", "bare_work_function_eV": 4.36}, "fit": "1 cell of YGa₂(11-20) on 2 of Pt₃Te₄(0001), with [0001] along [1-210], in 27.7 Å² and 32 atoms; the film is strained by −2.8% and −4.0% in the plane and +2.2% along its normal", "values": {"work_of_separation_J_per_m2": 1.35, "shortest_distance_across_A": 2.65, "contact_potential_eV": -0.41}, "standard_errors": {}, "definitions": {"work_of_separation_J_per_m2": "The energy to part the interface into two relaxed slabs, with the film still strained.", "shortest_distance_across_A": "The shortest distance between an atom of the substrate and one of the film.", "contact_potential_eV": "The film's work function less the substrate's, on the bare faces that join."}, "search": ["the learned potential PET-MAD, with D3's dispersion, relaxed 32 placings of 2 pairs of endings, and has a work of separation of 1.37 J/m² for this one", "Pt₃Te₄ ends, before relaxing and in one cell of its face, in Te, Pt at 1.2 Å, Pt at 2.7 Å", "YGa₂ ends, before relaxing and in one cell of its face, in YGa₂, YGa₂ at 2.1 Å"], "other_endings": ["in the same DFT with Pt₃Te₄ ending in Te, Pt at 1.4 Å, Te at 2.8 Å, which ranks 0.25 J/m² behind: contact potential −0.31 eV and work of separation 1.11 J/m², with a bare work function of 4.67 eV for Pt₃Te₄ and Ga–Te nearest across (its joined cell's furthest atom, of Ga, moved 0.22 Å)"], "bonding": "shortest distance across 2.65 Å (Ga–Te, the film's atom first); contacts within 1.17 times their covalent radii and 0.7 Å of both atoms' shortest: Ga–Te 10.8 per nm² at 2.65–2.97 Å, Y–Te 10.8 per nm² at 3.20–3.30 Å, Y–Pt 3.6 per nm² at 3.47 Å", "structure": {"cell_A": [[3.997, 0.0, 0.0], [0.0, 6.923, 0.0], [0.0, 0.0, 35.84]], "symbols": "Te Pt Te Te Pt Pt Te Te Pt Te Te Pt Pt Te Y Ga Ga Y Ga Ga Y Ga Ga Y Ga Ga Y Ga Ga Y Ga Ga", "substrate_atoms": 14, "positions_from_the_learned_potential_A": [[3.99, 2.3, 6.58], [1.99, 1.15, 7.99], [1.99, 3.46, 9.37], [4.0, 2.32, 12.11], [2.0, 1.17, 13.33], [0.01, 0.0, 14.75], [0.03, 2.28, 16.07], [1.99, 5.76, 6.58], [3.99, 4.61, 7.99], [3.99, 6.92, 9.37], [2.0, 5.76, 12.11], [3.99, 4.62, 13.35], [2.0, 3.47, 14.8], [2.01, 5.74, 16.03], [2.26, 0.09, 28.96], [0.26, 2.32, 29.26], [0.27, 4.78, 29.25], [2.26, 3.55, 26.92], [0.25, 5.81, 26.95], [0.26, 1.3, 26.95], [2.26, 0.09, 24.79], [0.26, 2.37, 24.78], [0.27, 4.74, 24.78], [2.26, 3.55, 22.63], [0.23, 5.83, 22.63], [0.3, 1.27, 22.65], [2.27, 0.09, 20.58], [0.15, 2.39, 20.53], [0.33, 4.75, 20.46], [2.19, 3.5, 18.37], [0.08, 5.72, 18.2], [0.42, 1.14, 18.48]], "relaxed_positions_A": [[3.99, 2.3, 6.58], [1.99, 1.15, 7.99], [1.99, 3.46, 9.37], [4.03, 2.25, 12.12], [2.03, 1.1, 13.31], [0.02, -0.07, 14.74], [0.04, 2.19, 16.07], [1.99, 5.76, 6.58], [3.99, 4.61, 7.99], [3.99, 6.92, 9.37], [2.03, 5.68, 12.14], [4.03, 4.54, 13.37], [2.03, 3.39, 14.86], [2.02, 5.69, 16.05], [2.16, 0.03, 28.95], [0.15, 2.26, 29.24], [0.16, 4.72, 29.24], [2.16, 3.49, 26.91], [0.15, 5.74, 26.94], [0.16, 1.24, 26.93], [2.16, 0.03, 24.77], [0.16, 2.31, 24.76], [0.16, 4.68, 24.76], [2.15, 3.49, 22.64], [0.13, 5.76, 22.62], [0.17, 1.2, 22.63], [2.15, 0.04, 20.55], [0.11, 2.33, 20.5], [0.21, 4.68, 20.46], [2.1, 3.44, 18.32], [0.06, 5.63, 18.21], [0.17, 1.08, 18.47]], "largest_force_eV_per_A": 0.067}, "run_times": ["structure search with the learned potential PET-MAD and D3 (32 atoms): 107 s on 16 vCPUs (AMD EPYC).", "r²SCAN+rVV10 relaxation of a slab in our DFT code, 5 runs (14 to 32 atoms): 15 to 61 s each on 16 vCPUs (AMD EPYC, Intel Xeon).", "r²SCAN+rVV10 single point of a slab in our DFT code, 5 runs (14 to 32 atoms): 15 to 69 s each on 16 vCPUs (AMD EPYC, Intel Xeon)."]}